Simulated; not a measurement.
{"formula": "Hf2Au", "space_group": "I4/mmm", "property": "relaxed structure and ground state", "method": {"name": "r²SCAN+rVV10", "program": "dft", "spin_orbit_shift_from": {"band gap": "r²SCAN+rVV10+SOC", "formation energy": "r²SCAN+rVV10+SOC"}, "in_general": "The crystal is relaxed with density functional theory in a plane-wave PAW code, using r²SCAN+rVV10, with spin. That is r²SCAN, a meta-GGA functional, with the nonlocal rVV10 term for dispersion forces. DFT starts from a learned potential's guess (PET-MAD or PET-OMat) where that lies near the starting structure, and from the starting structure too where the guess goes far. A few collinear magnetic orders are tried wherever a moment survives, and the relaxation keeps the starting symmetry unless such an order lowers it. All this is at 0 K, for perfectly ordered crystals, without zero-point energy, spin–orbit coupling or a Hubbard U.", "caveats": ["In tests, the formation energies of hafnium's oxides and nitrides differed by up to 0.07 eV per atom between programs that used the same functional."]}, "values": {"volume_Å3_per_atom": 20.05, "density_g_per_cm3": 15.29, "formation_energy_eV_per_atom": -0.464, "cohesive_energy_eV_per_atom": 6.19, "band_gap_eV": 0.0, "formation_energy_with_spin_orbit_eV_per_atom": -0.48, "band_gap_with_spin_orbit_eV": 0.0, "magnetic_order": "none"}, "structure": {"cell": {"a": 3.215, "c": 11.638}, "sites": [["Hf", "4e", 0, 0, 0.3381], ["Au", "2a", 0, 0, 0]], "relaxed_in": "r²SCAN+rVV10", "starting_structure": "a measured one from the Crystallography Open Database", "before_relaxation": {"space_group": "I4/mmm", "cell": {"a": 3.231, "c": 11.606}, "sites": [["Hf", "4e", 0, 0, 0.34], ["Au", "2a", 0, 0, 0]]}}, "measured": ["Measured at an unlisted temperature: a = 3.231 Å and c = 11.606 Å (Transactions of the Metallurgical Society of AIME 224, 195, 1962; COD 1510176). The relaxed volume is 0.7% smaller. In the measured cell, the relaxed fractional coordinates put every atom within 0.03 Å of its measured place."], "notes_on_the_results": {"notes": ["Relaxed Hf₂Au: space group I4/mmm, 3 atoms in the primitive cell, 20.05 Å³ per atom, 15.29 g/cm³", "Neighbours: Hf has 4 Au at 2.95 Å and 9 Hf (4 at 3.06, 4 at 3.22 and 1 at 3.77 Å). Au has 8 Hf at 2.95 Å and 4 Au at 3.22 Å [cuboctahedron].", "Formation energy: −0.464 eV per atom, from hcp Hf (space group P6_3/mmc) and fcc Au (space group Fm-3m).", "Magnetism: no moments. No lower state came from starting with parallel spins.", "Band gap (r²SCAN+rVV10): none, so it is a metal. The density of states at the Fermi level, averaged over about 0.1 eV, is 0.28 per eV per atom.", "In r²SCAN+rVV10 it is a metal with spin–orbit coupling and without it. The coupling hardly changes the density of states at the Fermi level.", "In r²SCAN+rVV10 the coupling lowers the formation energy by 0.016 eV per atom, to −0.480."]}, "run_times": {"this_calculation": ["r²SCAN+rVV10 single point, 4 runs (3 atoms): from 5 s (512 k-points, light settings) to 7 s (512 k-points, spin-polarised, light settings) on 4 vCPUs (AMD EPYC), summing to 24 s.", "r²SCAN+rVV10 relaxation (3 atoms, 800 k-points, 6 steps): 10 s on 4 vCPUs (AMD EPYC).", "r²SCAN+rVV10 relaxation (3 atoms, 3,888 k-points, 5 steps): 8 s on 16 vCPUs (AMD EPYC).", "r²SCAN+rVV10 single point with band energies (3 atoms, 800 k-points, bands at 278 k-points): 10 s on 4 vCPUs (AMD EPYC).", "r²SCAN+rVV10 single point with density of states (3 atoms, 3,087 k-points): 12 s on 4 vCPUs (AMD EPYC).", "r²SCAN+rVV10+SOC single point with density of states (3 atoms, 3,087 k-points): 17 s on 16 vCPUs (Intel Xeon).", "Together these used 10 vCPU-minutes."]}}